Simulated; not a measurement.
{"formula": "Mg2TeSe", "space_group": "P3m1", "property": "point defect", "of": {"defect": "Te vacancy"}, "method": {"name": "DD-RSH-CAM supercell at one k-point, with the atoms held where r²SCAN+rVV10 left them after a search in PBEsol, and corrected for its size", "program": "VASP 6.6.1, with our DFT code for the band gap and the permittivities, and pydefect 0.10.1 for the correction", "known_error": "Seven anion vacancies' levels were 0.2 eV from measured ones on average."}, "notes": ["Charges from +2 to 0 were calculated, in a supercell of 48 atoms whose images lie 11.3 Å apart. There, at one mean-value k-point, away from Γ, VASP relaxed seven defect structures with PBEsol, and then, with r²SCAN+rVV10, the best at each charge that the defect held. A relaxation stops, often at its first step in the second functional, once it is predicted to gain under 4 meV more in the first or 8 meV in the second, and that gain is counted. One that runs out of steps may have up to 50 meV left. The size correction (after Kumagai and Oba) uses a static permittivity of 7.0 to 7.5 by axis.", "Only the nearest neighbours are listed, so longer bonds may be left out.", "The remaining notes are on the crystal's structure and ground state.", "The gap in r²SCAN+rVV10 is typically 20 to 30% too narrow, by our tests.", "With spin–orbit coupling a gap in r²SCAN+rVV10 is usually too narrow, so it needn't be nearer the real one than the gap without."], "caution": "Some of these results are doubtful; see the notes after them.", "values": {"host_band_gap_eV": 3.39, "stable_charges": [2, 0], "further_charges_may_be_stable": true, "transition_levels": [{"charges": "+2/0", "above_valence_band_eV": 1.78, "below_conduction_band_eV": 1.6}]}, "structure": {"cell": {"a": 4.38, "c": 7.116}, "sites": [["Mg", "1a", 0, 0, 0], ["Mg", "1b", "1/3", "2/3", 0.4598], ["Te", "1a", 0, 0, 0.6073], ["Se", "1b", "1/3", "2/3", 0.0989]], "relaxed_in": "r²SCAN+rVV10", "starting_structure": "a calculated one from the Alexandria database"}, "ground_state": {"method": "r²SCAN+rVV10", "program": "our DFT code", "energy_above_hull_meV_per_atom": 35, "magnetic_order": "none"}, "notes_on_the_results": {"notes": ["VASP then ran DD-RSH-CAM on three of the defect's structures and on the perfect cell, with the atoms held. Those are the states that were stable in r²SCAN or might become so, and the hybrid hasn't tested any other charge. The valence-band top is the perfect cell's highest level, moved by r²SCAN's step from its k-point to the true top, and the gap of 3.4 eV is DD-RSH-CAM's by our DFT code. These values leave out spin–orbit coupling, which narrows the ground state's gap by 0.26 eV. DD-RSH-CAM's share of exact exchange falls from 100% at short range to 21% at long range, which is the inverse of the crystal's electronic permittivity, and is half way between at 0.4 Å.", "As the Fermi level rises through the gap, the defect's charge goes from +2 to 0. (+2/0) lies 1.78 eV above the valence-band top and 1.60 eV below the conduction-band bottom. It takes more than one electron at once, but there the charge +1 lies 0.08 eV higher, so near that a negative U isn't shown. No negative state was found to be stable in the gap.", "Counting from the valence-band top, the study from r²SCAN+rVV10's energies, in HSE06's gap of 2.7 eV, has (+2/+1) at 1.22 eV; (+1/0) at 1.29 eV. That puts (+2/+1) 1.45 eV and (+1/0) 1.38 eV below HSE06's conduction-band bottom.", "At a charge of +2, one Mg atom nearby moves 1.1 Å away from the site, and then has 3 Se at 2.58 Å and 1 Te at 3.08 Å. At a charge of 0, one Mg atom nearby moves 1.1 Å away from the site, and then has 3 Se at 2.58 Å and 1 Te at 3.06 Å, while 3 other Mg atoms move 0.6 Å towards the site.", "No run was made at a negative charge, since the search stops where PBEsol shows no level of the defect's own for more electrons, so such a state isn't ruled out.", "The remaining notes are on the crystal's structure and ground state.", "Another structure of this formula, one from Alexandria in space group I-42d, lies 12 meV per atom below the crystal."]}, "run_times": {"this_property": ["Our DFT code, r²SCAN DFPT permittivity and Born charges with their ground state (4 atoms, 144 k-points, further k-points of its own for the field's response): 37 s on 4 vCPUs (AMD EPYC).", "Our DFT code, RPA@r²SCAN dielectric matrix at one q-point with its ground state (4 atoms, 9 k-points, 1,061 empty bands, 150 eV screening cutoff): 17 s on 16 vCPUs (AMD EPYC).", "Our DFT code, DD-RSH-CAM single point (4 atoms, 108 k-points): 19 s on 16 vCPUs (Intel Xeon).", "Our DFT code, r²SCAN single point, 2 runs (4 atoms): 6 s (108 k-points) and 11 s (450 k-points) on 4 vCPUs (AMD EPYC).", "Our DFT code, r²SCAN single point with band energies, 2 runs (4 atoms, 108 k-points): 6 s (bands at 7 k-points) and 11 s (bands at 68 k-points) on 4 vCPUs (AMD EPYC).", "Our DFT code, HSE06 single point (4 atoms, 108 k-points): 12 s on 16 vCPUs (AMD EPYC).", "Our DFT code, r²SCAN single point with band energies (4 atoms, 196 k-points, bands at 4 k-points): 8 s on 4 vCPUs (Intel Xeon).", "Our DFT code, r²SCAN DFPT Γ-point phonons, permittivity and Born charges with their ground state (4 atoms, 144 k-points, further k-points of its own for the field's response): 42 s on 4 vCPUs (AMD EPYC).", "pydefect, finite-size charge corrections, 8 runs: 2 to 3 s each on 4 vCPUs, summing to 17 s.", "Its runs, timed or not, include those on the perfect crystal, and the semilocal search for the defect's structures."]}}